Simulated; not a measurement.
{"formula": "Hf2AgN", "space_group": "Cmcm", "property": "relaxed structure and formation energy", "method": {"name": "r²SCAN", "program": "dft", "known_error": "On compounds other than oxides and halides in our tests, it missed measured formation enthalpies by 0.06 eV per atom and volumes by 1.6% on average. Its competing phases and elements may have used any of our builds. Put on one zero, their energies agreed within 0.13 meV per atom in nine of ten, but about one magnetic run in fifty ended in another state."}, "notes": ["A learned potential took the relaxation's first steps, and DFT finished it. No distortion of lower symmetry was looked for, except any that an order of spins or orbitals brings, so the crystal may be unstable against one.", "The values with spin–orbit coupling rest on a further run, with no atom moved. All the others leave it out.", "The hull is built from a list of measured and predicted phases of these elements, in the same method. Most of those were relaxed by a learned potential and then loosely by DFT, which in a few left the potential's cell as it was.", "In our tests the cohesive energies of 22 transition metals missed by 0.4 eV per atom on average, and a compound carries its elements' errors in proportion.", "The states at the Fermi level are averaged over about 0.1 eV.", "A label such as Hf1 counts that element's sites, in the structure's order.", "The formation energy is relative to hcp Hf, fcc Ag and N₂ molecules.", "Our list of phases has no other structure of this formula, so none was compared."], "structure": {"cell": {"a": 3.208, "b": 17.282, "c": 4.516}, "sites": [["Hf", "4c", 0, 0.111, 0.25], ["Hf", "4c", 0, 0.289, 0.25], ["Ag", "4c", 0, 0.456, 0.25], ["N", "4c", 0, 0.6987, 0.25]], "relaxed_in": "r²SCAN", "before_relaxation": {"source": "a calculated one from the Alexandria database", "space_group": "Cmcm", "cell": {"a": 3.223, "b": 17.377, "c": 4.541}, "sites": [["Hf", "4c", 0, 0.1116, 0.25], ["Hf", "4c", 0, 0.2885, 0.25], ["Ag", "4c", 0, 0.4553, 0.25], ["N", "4c", 0, 0.6988, 0.25]]}}, "values": {"formation_energy_eV_per_atom": -1.005, "energy_above_hull_meV_per_atom": 28, "cohesive_energy_eV_per_atom": 6.1, "band_gap_eV": 0.0, "states_at_fermi_level_per_eV_per_atom": 0.3, "unenhanced_sommerfeld_coefficient_mJ_per_K2_per_mol_of_atoms": 0.7, "density_g_per_cm3": 12.7, "volume_Å3_per_atom": 15.65, "magnetic_order": "none", "formation_energy_with_spin_orbit_eV_per_atom": -1.005, "band_gap_with_spin_orbit_eV": 0.0, "states_at_fermi_level_with_spin_orbit_per_eV_per_atom": 0.3, "dimensions_of_bonding": 3, "is_polar": false, "nearest_neighbours_Å": {"Hf–N": 2.21, "Ag–Ag": 2.72}, "neighbours": {"Hf1": "2 N at 2.21 Å (93° apart), 6 Ag (4 at 3.00 and 2 at 3.12 Å) and 7 Hf (1 at 3.08, 2 at 3.21 and 4 at 3.27 Å)", "Hf2": "4 N (2 at 2.24 and 2 at 2.27 Å), 1 Ag at 2.89 Å and 11 Hf (5 at 3.08, 2 at 3.21 and 4 at 3.27 Å)", "Ag": "4 Ag (2 at 2.72 and 2 at 3.21 Å) and 7 Hf (1 at 2.89, 4 at 3.00 and 2 at 3.12 Å)", "N": "6 Hf (2 at 2.21, 2 at 2.24 and 2 at 2.27 Å) [NHf₆ octahedron, angles 86 to 94°]"}, "lowest_mixture_of_other_formulas": [{"formula": "Hf3N2", "space_group": "R-3m", "share_of_atoms": 0.625, "formation_energy_eV_per_atom": -1.608, "structure_is_from": "the Materials Project"}, {"formula": "HfAg", "space_group": "P4/nmm", "share_of_atoms": 0.25, "formation_energy_eV_per_atom": -0.11, "structure_is_from": "the Materials Project"}, {"formula": "Ag", "share_of_atoms": 0.125}], "energy_above_that_mixture_meV_per_atom": 28}, "notes_on_the_results": {"notes": ["Through its 2 N, Hf1 shares an edge with 1 Hf, and corners with 8 Hf (Hf–N–Hf 93 to 179°). Through its 4 N, Hf2 shares edges with 5 Hf, and corners with 10 Hf (Hf–N–Hf 92 to 179°). That count leaves out Ag.", "The relaxed crystal is itself among the listed phases, one from Alexandria.", "No lower state came from starting with parallel or opposed spins.", "Its electrons could fill whole bands, but these overlap the next by at least 0.79 eV."]}, "run_times": {"relaxation_and_ground_state": ["The learned potential PET-MAD, first guess at the structure, which DFT may not use (8 atoms): 14 s on 4 vCPUs (Intel Xeon).", "r²SCAN single point, 13 runs: from 8 s (8 atoms, 320 k-points, light settings) to 2.8 min (16 atoms, 192 k-points, spin-polarised, light settings) on 4 vCPUs, summing to 8.8 min.", "r²SCAN relaxation, 2 runs (8 atoms): 13 s (336 k-points, 6 steps) and 36 s (825 k-points, 4 steps) on 4 vCPUs.", "r²SCAN single point with band energies (8 atoms, 384 k-points, bands at 292 k-points): 24 s on 4 vCPUs (Intel Xeon 6975P-C).", "r²SCAN single point with density of states (8 atoms, 189 k-points, 1,512-point k-mesh for the density of states): 17 s on 4 vCPUs (Intel Xeon Platinum 8375C).", "r²SCAN+SOC single point with density of states (8 atoms, 189 k-points, 1,512-point k-mesh for the density of states): 27 s on 16 vCPUs (AMD EPYC).", "Together these used 49 vCPU-minutes."]}}